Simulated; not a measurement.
{"formula": "CrMn2As3", "space_group": "P2/m", "property": "magnetic ground state among collinear orders", "method": {"name": "r²SCAN", "program": "dft", "known_error": "On metals of V to Ni other than oxides and halides in our tests, it told rightly whether a magnet has a net moment or is an antiferromagnet in 82 of 96, made strong magnets' net moments 14% too large on average, and gave moments to 13 of 22 that have no magnetic order. Its competing phases and elements may have used any of our builds. Put on one zero, their energies agreed within 0.13 meV per atom in nine of ten, but about one magnetic run in fifty ended in another state."}, "notes": ["The moments are spins alone, and a site's is that within a sphere whose radius is about 0.4 of its atom's shortest bond.", "A label such as Cr3 counts that element's sites, in the structure's order.", "The polarisation is averaged over about 0.1 eV.", "Moments that are too large can reverse the polarisation's sign, as they do in iron.", "r²SCAN puts the magnetic metals Cr, Fe and Co too low in energy beside many of their compounds, so one that has been made can seem unstable, most of all where that element is among its competing phases.", "In our tests r²SCAN made most magnetic metals' net moments too large, a few by over half. A weak moment can be several times too large, and even a large one may not be real.", "r²SCAN's large moments on Mn made several metals' volumes over 5% too large in our tests."], "caution": "Some of these results are doubtful; see the notes after them.", "values": {"magnetic_order": "ferromagnetic", "kind_of_order_is_decided_in_this_method": true, "net_moment_μB_per_formula_unit": 10.56, "magnetisation_T": 1.18, "site_moments_μB": {"Cr3": 3.12, "Cr1": 3.16, "Cr2": 3.15, "Mn3": 3.82, "Mn5": 3.77, "Mn2": 3.82, "Mn4": 3.73, "Mn1": 3.72, "As1": -0.17, "As2": -0.18, "As3": -0.18, "As6": -0.21, "As5": -0.19, "As4": -0.19}, "spin_polarisation_at_fermi_level_percent": 27, "list_of_orders": [{"order": "parallel spins", "energy_meV_per_magnetic_atom": 0}, {"order": "spins opposed in none of the Mn4–Mn5 pairs at 2.92 Å, none of the Cr3–Mn3 pairs at 2.92 Å, all of the Cr1–Cr2 pairs at 2.92 Å, none of the Mn1–Mn2 pairs at 2.92 Å and all of the Cr1–Mn4 pairs at 3.67 Å", "energy_meV_per_magnetic_atom": 13.5}, {"order": "spins opposed in none of the Mn4–Mn5 pairs at 2.92 Å, all of the Cr3–Mn3 pairs at 2.92 Å, none of the Cr1–Cr2 pairs at 2.92 Å, none of the Mn1–Mn2 pairs at 2.92 Å and none of the Cr1–Mn4 pairs at 3.67 Å", "energy_meV_per_magnetic_atom": 36}, {"order": "spins opposed in all of the Mn4–Mn5 pairs at 2.92 Å, none of the Cr3–Mn3 pairs at 2.92 Å, none of the Cr1–Cr2 pairs at 2.92 Å, none of the Mn1–Mn2 pairs at 2.92 Å and none of the Cr1–Mn4 pairs at 3.67 Å", "energy_meV_per_magnetic_atom": 59}, {"order": "Cr opposed to Mn (spins opposed in none of the Mn4–Mn5 pairs at 2.92 Å, all of the Cr3–Mn3 pairs at 2.92 Å, none of the Cr1–Cr2 pairs at 2.92 Å, none of the Mn1–Mn2 pairs at 2.92 Å and all of the Cr1–Mn4 pairs at 3.67 Å)", "energy_meV_per_magnetic_atom": 72}]}, "structure": {"cell": {"a": 5.839, "b": 3.711, "c": 19.254, "beta": 90.11}, "sites": [["Cr", "1a", 0, 0, 0], ["Cr", "1d", 0.5, 0, 0], ["Cr", "2m", 0.0006, 0, 0.3328], ["Mn", "1f", 0, 0.5, 0.5], ["Mn", "1h", 0.5, 0.5, 0.5], ["Mn", "2m", 0.4993, 0, 0.6672], ["Mn", "2n", 0.0002, 0.5, 0.1648], ["Mn", "2n", 0.4998, 0.5, 0.1664], ["As", "2m", 0.2445, 0, 0.5562], ["As", "2m", 0.2457, 0, 0.222], ["As", "2m", 0.2499, 0, 0.89], ["As", "2n", 0.2467, 0.5, 0.7227], ["As", "2n", 0.2483, 0.5, 0.3882], ["As", "2n", 0.2511, 0.5, 0.0545]], "relaxed_in": "r²SCAN", "starting_structure": "a calculated one from the Materials Project"}, "ground_state": {"method": "r²SCAN", "program": "dft", "energy_above_hull_meV_per_atom": 10}, "notes_on_the_results": {"notes": ["By their coarse meshes of k-points, the list's energies can be several meV off.", "The crystal's relaxation moved far from the starting structure.", "The crystal's relaxation began in space group Pm with 24 atoms in the primitive cell, and ended within 0.03 Å of the higher symmetry of space group P2/m.", "This is the lowest state found from 60 collinear starts. The list's distances and energies, per Cr or Mn atom, are from rougher runs with fewer k-points, on the structure relaxed from parallel spins. With the two compared states relaxed and with the full k-points, the best other state lies 10.7 meV per Cr or Mn atom higher. The list leaves out further states, from +38 up."]}}